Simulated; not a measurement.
{"material": "Cd(0001) on TiO₂(101) (anatase structure)", "family": "metal films on oxides and halides", "design": {"metal": "Cd(0001)", "substrate": "anatase(101)"}, "interface": "Cd(0001) on TiO₂(101) (anatase structure)", "metal_structure": "hcp", "model": "A clean film on a clean face, at 0 K. It is strained to a common cell with at least six of its atoms to a layer, and never to a smaller one or a multiple of that, even where the two lattices match, so it usually meets the face at many different sites. The work of adhesion is the work to part them, or twice the metal's surface energy if that is less. The contact angle follows from it by the Young–Dupré equation.", "method": "r²SCAN+rVV10 with PAW at 450 eV, in the DFT code. The learned potential PET-MAD searched for the face's reconstruction and the film's placing, and DFT relaxed the lowest that it found, with the ceramic's lower half held and the film's outer layers rigid. There is no dipole correction. Each material's crystal and surface energy, and an insulator's band edges, were calculated once beforehand, and aren't among this design's timed runs.", "check_against_measurements": {"summary": "The work of adhesion was compared with published wetting, mostly read at second hand (Harding 1970, Ogino 1973, Li 1992, Gladkikh 2015, and others). Nearly all is of liquid drops, whose works were divided by 0.78, the median ratio of the liquids' measured tensions to the calculated surface energies. On 46 pairs, changes were 0.73 J/m² off, against 0.84 for predicting none, but changes of substrate alone were no better than predicting none, and Fe, Co and Ni on silica came out about 1 J/m² too low. So the least change is supported only for a change of metal. A single contact angle, fitted to all pairs, does better, at 0.60. Pairs that reacted in the laboratory were left out, though some are allowed here, such as Ti on MgO. The angle was not scored, and the height and the barrier are unchecked. Three pairs that were found later, on Y₂O₃ and BaTiO₃, were missed by 0.4 to 0.6 J/m², and leave those figures nearly as they are. Only 16 of the listed crystals were compared, so the rest are unchecked, as are films of Sb, Bi and compounds.", "properties": {"work of adhesion": {"bar": "missed, with an error in a change of 0.73 J/m² where at most 0.45 was allowed, and 73% of signs right where 80% were needed", "least_change_taken_as_resolved": "0.8 J/m²"}}, "failed": {"a work of adhesion's change between two substrates": "an error in a change of 0.68 J/m², against a bar of 0.45 and 0.60 for predicting no change"}}, "warnings": ["A barrier below about 1 eV may be no barrier at all, since r²SCAN's Fermi level stops near its own conduction edge, which lies up to 0.8 eV below HSE06's.", "There is no Hubbard U, and no spin unless the metal is a magnet, so electrons that pass to the oxide's cations are poorly described."], "work_of_adhesion_J_per_m2": 0.59, "work_to_part_J_per_m2": 0.59, "work_to_part_before_sides_relax_J_per_m2": 0.74, "work_to_part_by_PET_MAD_J_per_m2": 0.35, "contact_angle_degrees": 73, "metal_surface_energy_J_per_m2": 0.46, "ceramic_surface_energy_mean_of_both_faces_J_per_m2": 0.91, "first_layer_above_highest_ceramic_atom_angstrom": 2.56, "first_layer_to_nearest_ceramic_atom": {"Cd–O": {"least_angstrom": 2.38, "mean_angstrom": 3.09}, "Cd–Ti": {"least_angstrom": 3.72, "mean_angstrom": 3.87}}, "in_the_top_angstrom_of_a_cell_of_the_bare_face": "2 O and 1 Ti", "area_angstrom2": 58.0, "film_principal_strains": [-0.0035, -0.0462], "angle_as_laid_between_film_shortest_in_plane_bond_and_face_shortest_repeat_degrees": 0.0, "k_mesh": [4, 4, 1], "electron_barrier_with_HSE06_edges_eV": 0.17, "ceramic_HSE06_gap_on_its_mesh_eV": 3.67, "barrier_range_over_the_middle_atoms_eV": 0.25, "barrier_definition": "The bulk's HSE06 conduction edge, lined up on the electrostatic potential at the slab's middle atoms, less the slab's r²SCAN+rVV10 Fermi level. The range is the span of those atoms' line-ups. That span is between single sites of a thin, relaxed slab, and isn't the mean's error. In 173 test designs the innermost atoms alone moved the mean by at most about 0.25 eV.", "bulk_HSE06_and_r2SCAN_edges_seconds_on_16_CPUs": 140, "structure_relaxed_by_PET_MAD": {"cell_angstrom": [[-6.766, -3.543, 0.0], [2.85, -7.086, 0.0], [0.0, 0.0, 31.932]], "elements": ["O", "O", "O", "Ti", "Ti", "Ti", "O", "O", "O", "O", "O", "O", "Ti", "Ti", "Ti", "O", "O", "O", "O", "O", "O", "Ti", "Ti", "Ti", "O", "O", "O", "O", "O", "O", "Ti", "Ti", "Ti", "O", "O", "O", "O", "O", "O", "Ti", "Ti", "Ti", "O", "O", "O", "O", "O", "O", "Ti", "Ti", "Ti", "O", "O", "O", "Cd", "Cd", "Cd", "Cd", "Cd", "Cd", "Cd", "Cd", "Cd", "Cd", "Cd", "Cd", "Cd", "Cd", "Cd", "Cd", "Cd", "Cd", "Cd", "Cd", "Cd", "Cd", "Cd", "Cd", "Cd", "Cd", "Cd", "Cd", "Cd", "Cd", "Cd", "Cd"], "positions_angstrom": [[-2.607, -5.076, 5.5], [-1.302, -1.533, 5.5], [-3.912, -8.618, 5.5], [-4.117, -4.518, 6.312], [0.039, -8.061, 6.312], [1.344, -4.518, 6.312], [-5.259, -6.11, 6.119], [-3.954, -2.567, 6.119], [0.202, -6.11, 6.119], [-5.957, -3.84, 6.902], [-1.802, -7.383, 6.902], [-0.496, -3.84, 6.902], [-0.19, -1.941, 6.95], [-2.801, -9.027, 6.95], [-1.495, -5.484, 6.95], [-3.273, -4.829, 7.853], [-1.968, -1.286, 7.853], [-4.579, -8.372, 7.853], [0.14, -2.063, 8.957], [-2.471, -9.149, 8.957], [-1.166, -5.606, 8.957], [-2.85, -4.986, 9.723], [-1.545, -1.443, 9.723], [-4.156, -8.528, 9.723], [-3.851, -6.629, 9.87], [-2.546, -3.086, 9.87], [1.61, -6.629, 9.87], [-4.601, -4.34, 10.41], [-0.445, -7.885, 10.417], [0.862, -4.339, 10.417], [-5.632, -5.971, 10.478], [-4.329, -2.429, 10.48], [-0.17, -5.973, 10.474], [-0.508, -1.823, 11.363], [-3.119, -8.911, 11.363], [-1.814, -5.367, 11.359], [-5.16, -6.127, 12.435], [-3.866, -2.614, 12.438], [0.299, -6.143, 12.421], [-0.153, -1.962, 13.321], [-2.757, -9.038, 13.325], [-1.462, -5.498, 13.31], [-6.58, -3.608, 13.434], [-2.449, -7.139, 13.406], [-1.147, -3.602, 13.406], [-3.16, -4.868, 14.17], [-1.846, -1.325, 14.154], [-4.458, -8.416, 14.156], [-4.285, -6.464, 13.935], [-2.98, -2.922, 13.938], [1.182, -6.466, 13.917], [0.945, -2.426, 14.831], [-1.619, -9.385, 14.835], [-0.336, -5.906, 14.805], [-2.489, -11.097, 17.998], [-3.438, -13.666, 17.098], [-1.602, -15.934, 17.803], [-6.286, -14.208, 17.861], [-4.453, -16.406, 17.144], [-5.439, -11.517, 17.801], [-7.277, -16.874, 17.85], [-5.453, -19.157, 17.095], [-4.127, -10.444, 20.773], [-5.087, -13.104, 20.596], [-3.189, -15.314, 20.646], [-7.984, -13.541, 20.759], [-6.061, -15.768, 20.652], [-4.168, -17.973, 20.66], [-2.201, -12.67, 20.807], [-7.05, -18.425, 20.602], [-2.473, -11.046, 23.646], [-3.452, -13.703, 23.646], [-1.537, -15.917, 23.646], [-6.345, -14.146, 23.646], [-4.431, -16.36, 23.646], [-5.366, -11.489, 23.646], [-7.324, -16.803, 23.646], [-5.41, -19.017, 23.646], [-4.076, -10.455, 26.432], [-5.054, -13.112, 26.432], [-3.14, -15.327, 26.432], [-7.948, -13.555, 26.432], [-6.033, -15.77, 26.432], [-4.119, -17.984, 26.432], [-2.161, -12.67, 26.432], [-7.012, -18.427, 26.432]]}, "structure_relaxed_by_DFT": {"cell_angstrom": [[-6.766, -3.543, 0.0], [2.85, -7.086, 0.0], [0.0, 0.0, 31.932]], "elements": ["O", "O", "O", "Ti", "Ti", "Ti", "O", "O", "O", "O", "O", "O", "Ti", "Ti", "Ti", "O", "O", "O", "O", "O", "O", "Ti", "Ti", "Ti", "O", "O", "O", "O", "O", "O", "Ti", "Ti", "Ti", "O", "O", "O", "O", "O", "O", "Ti", "Ti", "Ti", "O", "O", "O", "O", "O", "O", "Ti", "Ti", "Ti", "O", "O", "O", "Cd", "Cd", "Cd", "Cd", "Cd", "Cd", "Cd", "Cd", "Cd", "Cd", "Cd", "Cd", "Cd", "Cd", "Cd", "Cd", "Cd", "Cd", "Cd", "Cd", "Cd", "Cd", "Cd", "Cd", "Cd", "Cd", "Cd", "Cd", "Cd", "Cd", "Cd", "Cd"], "positions_angstrom": [[-2.607, -5.076, 5.5], [-1.302, -1.533, 5.5], [-3.912, -8.618, 5.5], [-4.117, -4.518, 6.312], [0.039, -8.061, 6.312], [1.344, -4.518, 6.312], [-5.259, -6.11, 6.119], [-3.954, -2.567, 6.119], [0.202, -6.11, 6.119], [-5.957, -3.84, 6.902], [-1.802, -7.383, 6.902], [-0.496, -3.84, 6.902], [-0.19, -1.941, 6.95], [-2.801, -9.027, 6.95], [-1.495, -5.484, 6.95], [-3.273, -4.829, 7.853], [-1.968, -1.286, 7.853], [-4.579, -8.372, 7.853], [0.14, -2.063, 8.957], [-2.471, -9.149, 8.957], [-1.166, -5.606, 8.957], [-2.85, -4.986, 9.723], [-1.545, -1.443, 9.723], [-4.156, -8.528, 9.723], [-3.851, -6.629, 9.87], [-2.546, -3.086, 9.87], [1.61, -6.629, 9.87], [-4.605, -4.339, 10.411], [-0.448, -7.884, 10.419], [0.858, -4.338, 10.418], [-5.63, -5.972, 10.5], [-4.326, -2.431, 10.5], [-0.168, -5.974, 10.496], [-0.516, -1.821, 11.356], [-3.125, -8.904, 11.356], [-1.82, -5.363, 11.352], [-5.172, -6.123, 12.443], [-3.879, -2.611, 12.445], [0.287, -6.138, 12.433], [-0.168, -1.948, 13.31], [-2.774, -9.027, 13.313], [-1.478, -5.485, 13.303], [-6.61, -3.595, 13.428], [-2.475, -7.129, 13.414], [-1.171, -3.59, 13.416], [-3.181, -4.86, 14.16], [-1.863, -1.317, 14.154], [-4.476, -8.41, 14.159], [-4.305, -6.457, 13.953], [-3.0, -2.915, 13.955], [1.163, -6.46, 13.94], [0.926, -2.405, 14.826], [-1.643, -9.384, 14.83], [-0.36, -5.897, 14.802], [-2.489, -11.087, 17.591], [-3.458, -13.722, 17.091], [-1.56, -15.944, 17.472], [-6.328, -14.191, 17.636], [-4.453, -16.397, 17.17], [-5.394, -11.526, 17.495], [-7.314, -16.849, 17.609], [-5.426, -19.084, 17.088], [-4.1, -10.477, 20.378], [-5.06, -13.137, 20.35], [-3.161, -15.352, 20.304], [-7.963, -13.572, 20.342], [-6.032, -15.803, 20.365], [-4.14, -18.006, 20.31], [-2.18, -12.704, 20.35], [-7.022, -18.46, 20.335], [-2.474, -11.076, 23.136], [-3.453, -13.733, 23.136], [-1.539, -15.947, 23.136], [-6.347, -14.176, 23.136], [-4.432, -16.39, 23.136], [-5.368, -11.519, 23.136], [-7.326, -16.833, 23.136], [-5.411, -19.047, 23.136], [-4.077, -10.485, 25.922], [-5.056, -13.142, 25.922], [-3.141, -15.357, 25.922], [-7.95, -13.585, 25.922], [-6.035, -15.8, 25.922], [-4.12, -18.014, 25.922], [-2.162, -12.7, 25.922], [-7.014, -18.457, 25.922]]}, "run_times": ["search of a film's placings with PET-MAD (86 atoms): 64 s on 16 vCPUs (AMD EPYC).", "r²SCAN+rVV10 relaxation of a slab, 5 runs (32 to 86 atoms): 45 to 343 s each on 16 vCPUs (AMD EPYC).", "r²SCAN+rVV10 levels of a slab (86 atoms): 66 s on 16 vCPUs (Intel Xeon)."]}